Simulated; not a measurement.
{"formula": "KZnMnCl5", "space_group": "C2/c", "property": "relaxed structure and formation energy", "method": {"name": "r²SCAN+U+rVV10 (U = 1.7 eV on Mn)", "program": "dft", "known_error": "On oxides and halides with a U in our tests, it missed measured formation enthalpies by 0.03 eV per atom and volumes by 2% on average. Its competing phases and elements may have used any of our builds. Put on one zero, their energies agreed within 0.13 meV per atom in nine of ten, but about one magnetic run in fifty ended in another state."}, "notes": ["A learned potential took the relaxation's first steps, and DFT finished it. No distortion of lower symmetry was looked for, except any that an order of spins or orbitals brings, so the crystal may be unstable against one.", "The hull is built from a list of measured and predicted phases of these elements, in the same method. Most of those were relaxed by a learned potential and then loosely by DFT, which in a few left the potential's cell as it was.", "The energies of the metals with a U, and of O₂, F₂ and Cl₂, each have a shift that is fitted to measured formation enthalpies.", "A label such as Cl1 counts that element's sites, in the structure's order.", "The formation energy is relative to bcc K, hcp Zn, Mn's fitted energy and Cl₂'s fitted energy.", "Our list of phases has no other structure of this formula, so none was compared.", "Its gap is called direct or indirect in the zone of the magnetic cell, which is twice as large as the crystal's primitive cell and folds its bands.", "In our tests on five chlorides and bromides, the gap in r²SCAN with a U was up to 1.5 eV too narrow.", "r²SCAN+U+rVV10 can choose the wrong magnetic order, or give one to a crystal that really has none."], "structure": {"cell": {"a": 8.501, "b": 11.373, "c": 9.056, "beta": 112.07}, "sites": [["K", "4e", 0, 0.3467, 0.25], ["Zn", "4e", 0, 0.6856, 0.25], ["Mn", "4a", 0, 0, 0], ["Cl", "4e", 0, 0.0771, 0.25], ["Cl", "8f", 0.1182, 0.2043, 0.6118], ["Cl", "8f", 0.1871, 0.4296, 0.9428]], "relaxed_in": "r²SCAN+U+rVV10 (U = 1.7 eV on Mn)", "before_relaxation": {"source": "a calculated one from the Alexandria database", "space_group": "C2/c", "cell": {"a": 8.722, "b": 11.588, "c": 9.251, "beta": 112.76}, "sites": [["K", "4e", 0, 0.3403, 0.25], ["Zn", "4e", 0, 0.6863, 0.25], ["Mn", "4a", 0, 0, 0], ["Cl", "4e", 0, 0.0695, 0.25], ["Cl", "8f", 0.11, 0.2035, 0.6078], ["Cl", "8f", 0.19, 0.4328, 0.9323]]}}, "values": {"formation_energy_eV_per_atom": -1.696, "energy_above_hull_meV_per_atom": 9, "band_gap_eV": 4.23, "gap_is_direct": false, "least_direct_gap_eV": 4.38, "density_g_per_cm3": 2.76, "volume_Å3_per_atom": 25.35, "magnetic_order": "antiferromagnetic", "kind_of_order_is_decided_in_this_method": true, "net_moment_μB_per_formula_unit": 0.0, "dimensions_of_bonding": 3, "is_polar": false, "nearest_neighbours_Å": {"Zn–Cl": 2.26, "Mn–Cl": 2.43, "K–Cl": 3.06}, "neighbours": {"K": "9 Cl at 3.06 to 3.81 Å", "Zn": "4 Cl (2 at 2.26 and 2 at 2.28 Å) [ZnCl₄ tetrahedron, angles 103 to 115°]", "Mn": "6 Cl (2 at 2.43, 2 at 2.58 and 2 at 2.64 Å) [MnCl₆ octahedron, angles 85 to 95°]", "Cl1": "2 Mn at 2.43 Å (138° apart) and 1 K at 3.07 Å", "Cl2": "1 Zn at 2.26 Å, 1 Mn at 2.58 Å (Zn–Cl–Mn 122°) and 2 K at 3.06 and 3.45 Å", "Cl3": "1 Zn at 2.28 Å, 1 Mn at 2.64 Å (Zn–Cl–Mn 133°) and 2 K at 3.16 and 3.81 Å"}, "shortest_distances_of_other_pairs_Å": {"K–Zn": 3.85}, "lowest_mixture_of_other_formulas": [{"formula": "KMnCl3", "space_group": "Pnma", "share_of_atoms": 0.625, "formation_energy_eV_per_atom": -1.919, "structure_is_from": "the Materials Project"}, {"formula": "ZnCl2", "space_group": "P4_2/nmc", "share_of_atoms": 0.375, "formation_energy_eV_per_atom": -1.349, "structure_is_from": "the Materials Project"}], "energy_above_that_mixture_meV_per_atom": 9}, "notes_on_the_results": {"notes": ["Through its 4 Cl, Zn shares corners with 4 Mn. Through its 6 Cl, Mn shares corners with 4 Zn and 2 Mn (Mn–Cl–Mn 138°). That count leaves out K.", "The relaxed crystal is itself among the listed phases, one from Alexandria.", "Occupations of the d shells' natural orbitals, out of 1 for each spin, with U = 1.7 eV on Mn: Mn, majority 1.00 × 3, 0.99 × 2 and minority 0.11, 0.08, 0.03 × 2, 0.02."]}, "run_times": {"relaxation_and_ground_state": ["The learned potential PET-OMat, first guess at the structure, which DFT may not use (16 atoms): 11 s on 4 vCPUs (AMD EPYC).", "r²SCAN+U+rVV10 single point, 5 runs (16 atoms, spin-polarised): from 8 s (16 k-points, light settings) to 40 s (24 k-points) on 4 vCPUs, summing to 97 s.", "r²SCAN+U+rVV10 single point, 9 runs (spin-polarised): from 6 s (32 atoms, 9 k-points, light settings) to 15 s (32 atoms, 48 k-points) on 16 vCPUs, summing to 1.8 min.", "r²SCAN+U+rVV10 relaxation (16 atoms, 24 k-points, spin-polarised, 5 steps): 22 s on 16 vCPUs (Intel Xeon).", "r²SCAN+U+rVV10 single point with band energies, 2 runs (32 atoms, 48 k-points, spin-polarised): 77 s (bands at 10 k-points) and 85 s (bands at 62 k-points) on 16 vCPUs (Intel Xeon).", "Together these used 84 vCPU-minutes."]}}